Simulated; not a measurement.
{"formula": "NdNiB5O10", "space_group": "P2_1/c", "property": "surface energy and band edges", "of": {"face": "(1 0 -1)", "termination": "O, with B (out of BO) at 0.13 Å, half a plane of O at 0.26 Å, O (out of BO) at 0.40 Å and O at 0.64 Å beneath it as cut"}, "method": {"name": "r²SCAN+U (U = 2.4 eV on Ni) on a slab", "program": "our DFT code", "known_error": "Magnets with a gap are untested, and on ten faces of other crystals ionisation energies were on average 0.8 eV too low in r²SCAN and 0.4 eV off in HSE06, and up to 1.7 and 1.1 too low. No slab in those tests had a U."}, "notes": ["The slab was started in the crystal's magnetic order, and no other was tried at the face.", "The band edges are the crystal's own, and leave out the face's states in the gap.", "The moments are sizes, for each element's outermost atoms, however deep those lie. Each is within a sphere whose radius is about 0.4 of its atom's shortest bond, so a change in that bond at the face changes the value by that alone.", "The cut isn't flat, but goes round some atoms.", "The cut breaks 11.1 Nd–O (2.49 to 2.86 Å), 2.8 B–O (1.47 Å) and 2.8 Ni–O (2.07 Å) bonds per nm², for the two new faces together.", "With a U, the d or f electrons at a face may have several states, and no other was sought.", "The band edges leave out the 4f levels of Nd, which may really lie in the gap and set the ionisation energy or the affinity.", "The slab is bare and stoichiometric. A learned potential (PET-OMat) chose its cut and starting positions, from which r²SCAN+U relaxed it, with its middle held. A reconstruction may have been missed.", "The remaining notes are on the crystal's structure and ground state.", "Nd is calculated as trivalent, with its 4f electrons held in the core, so their moment and levels are left out. Its PAW file is pslibrary's, regenerated with an added f projector that was set by agreement with VASP.", "In our tests on oxides of divalent Mn or Ni, the gap in r²SCAN with a U was mostly too narrow, by up to 1.8 eV.", "r²SCAN+U can choose the wrong magnetic order, or give one to a crystal that really has none."], "caution": "Some of these results are doubtful; see the notes after them.", "values": {"surface_energy_J_per_m2": 0.95, "ionisation_energy_eV": 7.84, "electron_affinity_eV": 3.92, "gap_at_face_eV": 2.56, "filled_surface_states_above_valence_top_eV": 1.35, "tensile_surface_stress_averaged_over_directions_N_per_m": 1.4, "outer_atoms_move_out_from_slab_middle_A": {"O": -0.06}, "moment_within_spheres_of_topmost_atoms_μB": {"Ni": 1.65}, "their_moment_within_spheres_in_the_crystal_μB": {"Ni": 1.73}}, "structure": {"cell": {"a": 8.628, "b": 7.585, "c": 12.453, "beta": 130.37}, "sites": [["Nd", "4e", 0.0552, 0.181, 0.2352], ["Ni", "4e", 0.4748, 0.5882, 0.8723], ["B", "4e", 0.0907, 0.6752, 0.6078], ["B", "4e", 0.157, 0.5982, 1.0001], ["B", "4e", 0.2753, 0.0344, 0.0548], ["B", "4e", 0.348, 0.5785, 0.2603], ["B", "4e", 0.4819, 0.1871, 0.913], ["O", "4e", 0.0291, 0.7241, 0.987], ["O", "4e", 0.0912, 0.1074, 0.9183], ["O", "4e", 0.1195, 0.5493, 0.8822], ["O", "4e", 0.2014, 0.7108, 0.2335], ["O", "4e", 0.2333, 0.5264, 0.6481], ["O", "4e", 0.3183, 0.5364, 0.1306], ["O", "4e", 0.3202, 0.0879, 0.8055], ["O", "4e", 0.3252, 0.624, 0.5098], ["O", "4e", 0.4286, 0.1515, 0.4308], ["O", "4e", 0.4494, 0.1534, 0.1339]], "relaxed_in": "r²SCAN+U (U = 2.4 eV on Ni)", "starting_structure": "a measured one from the Crystallography Open Database", "slab": {"atoms": 204, "thickness_A": 25.8, "surface_cell": {"a": 7.58, "b": 9.5, "gamma": 90.0}}}, "ground_state": {"method": "r²SCAN+U", "program": "our DFT code", "energy_above_hull_meV_per_atom": 0, "magnetic_order_without_4f_moments": "ferromagnetic", "kind_of_order_is_decided_in_this_method": false}, "notes_on_the_results": {"notes": ["The face's states suggest that broken B–O bonds are left dangling, and a face that rebonds can have a far lower energy and other band edges.", "A calculation of the band edges in HSE06 failed.", "The remaining notes are on the crystal's structure and ground state.", "The magnetic order is undecided, since the lowest states are too close to rank with confidence."]}, "run_times": {"this_property": ["The learned potential PET-OMat, first guess at the structure, which DFT may not use (68 atoms): 21 s on 4 vCPUs (AMD EPYC).", "The learned potential PET-OMat, screening and relaxations of candidate slabs, 6 runs: from 9 s (at most 96 atoms) to 14 min (at most 200 atoms, 7 faces) on 16 vCPUs (AMD EPYC), summing to 26 min.", "Our DFT code, r²SCAN+U relaxation in a fixed cell, 6 runs (spin-polarised, cell with vacuum): from 2.8 min (136 atoms, 6 k-points, 7 steps) to 7.7 min (204 atoms, 6 k-points, 6 steps) on 16 vCPUs (Intel Xeon), summing to 30 min.", "Our DFT code, r²SCAN+U single point, 12 runs (spin-polarised): from 28 s (68 atoms, 3×3×3 k-mesh) to 4.2 min (204 atoms, 9 k-points, cell with vacuum) on 16 vCPUs (Intel Xeon), summing to 27 min.", "Our DFT code, r²SCAN+U single point with band energies, 5 runs (spin-polarised): from 21 s (68 atoms, 12 k-points, bands at 1 k-point) to 10 min (204 atoms, 9 k-points, bands at 17 k-points, cell with vacuum) on 16 vCPUs (Intel Xeon), summing to 26 min.", "Our DFT code, HSE06 single point with band energies (68 atoms, 12 k-points, bands at 3 k-points, spin-polarised): 15 min on 32 vCPUs (Intel Xeon).", "Our DFT code, HSE06 single point, unfinished (136 atoms, 4 k-points, spin-polarised, cell with vacuum): 10 h on 32 vCPUs (Intel Xeon).", "Our DFT code, HSE06 single point, 2 runs (136 atoms, spin-polarised, cell with vacuum): 1.7 h (2 k-points) and 3.6 h (4 k-points) on 32 vCPUs (Intel Xeon).", "Together these used 540 vCPU-hours.", "These runs were for 3 cuts of its faces together."]}}